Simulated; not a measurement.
{"formula": "TiTa8Nb2", "space_group": "C2/m", "property": "orbital make-up of the electronic states", "method": {"name": "r²SCAN, with Löwdin's projections of the states", "program": "our DFT code", "known_error": "In our tests on 61 crystals, our DFT code and VASP agreed within 0.05 eV on a centre and 1 point on a share nine times in ten, but another choice of orbitals often changes a share by 10 to 60% of itself, and typically moves a centre by 0.1 eV, or by 0.3 for an early metal's d and 0.7 for a metal's p."}, "notes": ["Our DFT code projects the states on free atoms' orbitals, made orthogonal by Löwdin's method, and our own script averages over energy, so counts and shares are approximate.", "A shell's centre is the mean energy of the middle 80% of its filled states, over all its element's atoms, and its marks are the means around their 10% and 90% points. Its count includes its share of the bonds, so a formally empty shell has one too.", "Energies are from the Fermi level, and states are counted down to −17 eV. A shell may have gaps between its marks, so its centre is a mean and needn't be a level. Weight in a distant band can pull a mark far out, and the centre too.", "Densities of states are of both spins, and are converged to about 5%, except beside narrow peaks and in dips. Those at the Fermi level are averaged over about 0.1 eV, so beside a steep edge they take in its tail.", "The rest of the states lies in shells that aren't named, such as most elements' outer s, or in no orbital, as between the atoms. Most metals' empty p shells aren't projected on, so their neighbours' counts and shares take in part of that weight.", "These states are calculated without spin–orbit coupling, which would split Ta 5d."], "caution": "The crystal's structure or ground state is in some doubt; see the notes after the results.", "values": {"filled_shells": {"Ti 3d": {"electrons_per_atom": 2.8, "centre_eV": -1.19, "lower_mark_eV": -3.2, "upper_mark_eV": -0.2}, "Ta 5d": {"electrons_per_atom": 4.0, "centre_eV": -1.69, "lower_mark_eV": -3.6, "upper_mark_eV": -0.3}, "Nb 4d": {"electrons_per_atom": 4.3, "centre_eV": -1.71, "lower_mark_eV": -3.6, "upper_mark_eV": -0.3}}, "states_at_the_fermi_level_per_eV_per_atom": 1.35, "mean_states_per_eV_per_atom_in_ranges_from_the_fermi_level": {"−1.5 to 0 eV": 1.54, "−0.3 to 0 eV": 1.6, "0 to 0.3 eV": 1.15, "0 to 1.5 eV": 0.67}, "shares_at_the_fermi_level_percent": {"Ta 5d": 60, "Nb 4d": 14, "Ti 3d": 10, "the rest": 15}, "states_at_the_fermi_level_per_eV_per_atom_of_its_element": {"Ti 3d": 1.51, "Ta 5d": 1.11, "Nb 4d": 1.08}}, "structure": {"cell": {"a": 16.817, "b": 3.306, "c": 7.362, "beta": 105.19}, "sites": [["Ti", "2a", 0, 0, 0], ["Ta", "4i", 0.0907, 0, 0.4526], ["Ta", "4i", 0.1817, 0, 0.9052], ["Ta", "4i", 0.3631, 0, 0.8211], ["Ta", "4i", 0.4555, 0, 0.2745], ["Nb", "4i", 0.2729, 0, 0.3658]], "relaxed_in": "r²SCAN", "starting_structure": "a calculated one from the Alexandria database"}, "ground_state": {"method": "r²SCAN", "program": "our DFT code", "energy_above_hull_meV_per_atom": 29, "magnetic_order": "antiferromagnetic"}, "notes_on_the_results": {"notes": ["Within 1.5 eV of the Fermi level the density of states, per eV and atom and averaged over about 0.1 eV, is highest (1.89) at −1.40 eV. It stays above half of that from −1.68 to +0.42 eV, which reaches beyond those 1.5 eV. Within 1.5 eV of the Fermi level it is lowest (0.30) at +1.30 eV.", "The remaining notes are on the crystal's structure and ground state.", "Only some starts reach its moments, and DFT often gives such a metal moments that the real one lacks, so this one's may not be real."]}, "run_times": {"this_property": ["Our DFT code, r²SCAN single point with density of states (22 atoms, 150 k-points, 800-point k-mesh for the density of states, spin-polarised): 5.0 min on 16 vCPUs (AMD EPYC)."]}}